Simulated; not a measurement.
{"material": "amorphous SiO₂/largely crystalline HfO₂ with an oxide layer of 75% Zr and 25% Al", "family": "dipole layers between amorphous silica and largely crystalline hafnia", "design": {"dopant": "Zr", "codopant": "Al", "share": 25}, "added_cations_1e14_per_cm2": {"Al": 1.81, "Zr": 5.44}, "method": "Learned potentials made this structure. NEP89 quenched the two films, and PET-MAD relaxed them, and then, with every mass set to 25 u, melted the middle of the stack at 5000 K, held it at 3200 K for 4.5 ps, cooled it to 1400 K in 9 ps and then to 100 K, and relaxed it. r²SCAN at 500 eV (PAW, Γ point, dipole correction) then relaxed it for up to 12 steps, towards 0.12 eV/Å. Atoms tagged 0 stayed where the potentials put them, and those tagged 2 moved as one body. The undoped stacks' and crystalline oxides' values were calculated beforehand in the DFT code, with the same PAW files. A threshold shift is the vacuum step of a blank, which is the same stack with a layer of HfO₂, less this stack's.", "check_against_measurements": "This method missed its check: for six elements, differences between mean shifts were 0.32 V off, where 0.25 was allowed and predicting no change gives 0.44. That supports a large change's direction, and not its size. The other quantities are unchecked. Measured with Al alone, in other stacks: +40 mV for each 10¹⁴/cm² (Suarez-Segovia et al., IEEE Electron Device Letters), and +0.12 V for 0.56 nm of its oxide (Zheng et al., IEEE Transactions on Electron Devices, 2022). No measured shift was compared for Zr.", "limits": "There is no silicon channel, gate metal or fixed charge, and the layer was put at the interface by hand. The potentials have no explicit long-range electrostatics. PET-MAD's energies favour large dipoles more than r²SCAN's do, so it probably exaggerates differences between layers. The slab's free faces can set its gap. The melt's height is fixed by an assumed volume for each oxide, which the added thickness mostly repeats.", "note": "This is one small glass. Its step scatters from glass to glass by 0.6 to 1.2 V, depending on the layer, so only the mean of many is a prediction. A state's shares are as the DFT code divides it among the atoms, and another division would give other shares.", "zero_of_the_shifts": "The blank only adds HfO₂ to HfO₂, which should shift nothing, yet its vacuum step lies 0.26 ± 0.05 V from that of the stack with no layer, for an unknown cause. So the zero of these shifts is unsure by about that much, and those from the blank were mostly more negative than the measured ones. This layer's mean shift is negative from the blank and positive from the stack with no layer, so the calculation doesn't show which way it moves a threshold.", "threshold_shift_of_all_cells_V": {"mean": -0.049, "standard_error": 0.066, "cells": 128, "mean_from_the_stack_with_no_layer": 0.216}, "r2SCAN": {"vacuum_step_hafnia_less_silica_eV": -0.848, "slab_gap_eV": 3.712, "highest_filled_state_shares": {"O": 0.95, "Si": 0.0, "Hf": 0.03, "Zr": 0.0, "Al": 0.02}, "lowest_empty_state_shares": {"O": 0.37, "Si": 0.06, "Hf": 0.0, "Zr": 0.57, "Al": 0.0}, "threshold_shift_V": -0.323, "largest_force_left_eV_per_angstrom": 0.071, "dopants": {"Al": {"effective_coordination_number": 3.85, "oxygen_bond_angstrom": 1.768, "share_of_its_oxygens_on_Si": 0.38, "share_of_its_oxygens_on_Hf": 0.38}, "Zr": {"effective_coordination_number": 5.06, "oxygen_bond_angstrom": 2.064, "share_of_its_oxygens_on_Si": 0.3, "share_of_its_oxygens_on_Hf": 0.56}}, "Si_O_Si_bridges": 42, "oxygens_on_one_Si": 12, "O_O_bonds": 0}, "structure_from_the_learned_potentials": {"cell_angstrom": [10.5, 10.5, 29.0], "elements": "O O O O O Si Si O O O O O O O Si O O Si O O O Si Si Si Si O O Si O O O Si O Si O O O O O O O Si O O O Si O Si O O Si Si O O Si O Si O O Si Si O O O Si O Si O O Si O Si Hf Hf Hf Hf Hf O O O O Hf O O Hf O Hf Hf Hf O O O O Hf O Hf O O O O O O O O O O O O O O O Hf Hf O Hf O Hf O O O Hf O Hf O O O O Hf O Hf O Hf Hf Hf O O O O O O O O O Hf O O Zr O O O O Al O O Zr Zr Zr O O O Zr O Al O O Zr O", "tags": "11101111001111100001111010001011000001101101100001000001001011000110000121212121212221212211122211122221221121121221221211112211111121221221221111111111111111111111111", "positions_angstrom": [[3.146, 9.117, 12.785], [2.118, 7.504, 10.306], [2.145, 4.925, 10.078], [6.349, 4.383, 5.738], [6.966, 9.13, 9.035], [4.018, 7.779, 12.712], [1.93, 6.16, 11.152], [4.841, 7.646, 11.324], [3.03, 7.819, 6.09], [0.044, 4.913, 8.468], [10.477, 0.57, 9.644], [7.473, 3.84, 13.718], [8.075, 0.416, 10.691], [6.54, 5.827, 12.207], [3.159, 0.152, 13.261], [4.617, 9.996, 6.259], [5.6, 1.878, 5.744], [1.66, 4.864, 8.525], [2.139, 3.711, 7.492], [2.946, 6.495, 12.52], [7.322, 8.318, 11.49], [6.122, 4.684, 13.317], [2.462, 8.797, 9.409], [7.954, 4.515, 6.002], [6.338, 7.046, 11.158], [3.749, 8.804, 8.439], [10.024, 2.492, 7.424], [2.183, 3.877, 5.872], [5.126, 3.639, 12.603], [4.959, 3.397, 7.818], [2.239, 4.698, 14.44], [7.473, 2.684, 14.867], [3.728, 3.622, 5.442], [8.817, 10.15, 6.138], [9.662, 0.844, 5.407], [1.021, 2.878, 5.276], [1.15, 9.013, 8.437], [4.405, 1.028, 12.607], [6.526, 6.662, 9.559], [2.187, 6.271, 7.93], [0.664, 5.887, 12.086], [4.451, 2.469, 11.774], [5.723, 0.973, 8.217], [9.376, 8.724, 10.015], [2.516, 10.032, 10.427], [6.803, 7.678, 8.289], [1.872, 5.429, 5.463], [10.202, 9.527, 8.921], [5.679, 7.827, 7.12], [2.905, 2.79, 11.481], [5.149, 3.364, 6.19], [10.038, 2.383, 5.796], [9.385, 9.998, 7.64], [8.171, 4.303, 7.618], [5.798, 0.552, 6.635], [5.28, 2.369, 10.368], [9.48, 3.697, 8.366], [8.848, 3.365, 5.256], [8.176, 1.253, 14.323], [4.233, 8.568, 6.925], [7.874, 9.32, 10.362], [9.047, 2.879, 9.717], [7.244, 10.468, 6.255], [8.555, 5.945, 5.486], [9.135, 7.288, 6.205], [3.155, 1.713, 9.037], [4.721, 2.115, 8.857], [8.223, 7.359, 7.564], [0.26, 7.228, 6.383], [1.817, 6.752, 6.418], [8.934, 8.699, 5.404], [9.31, 1.465, 10.482], [1.065, 1.349, 23.308], [5.05, 5.007, 19.454], [3.659, 3.1, 22.223], [10.408, 8.282, 19.559], [8.908, 6.599, 22.2], [6.892, 4.561, 18.716], [2.543, 4.848, 21.927], [6.648, 7.13, 16.725], [7.788, 4.85, 21.915], [4.546, 1.166, 15.968], [5.03, 3.104, 23.696], [7.472, 10.094, 23.733], [6.324, 1.348, 23.319], [6.733, 1.674, 18.454], [3.66, 6.601, 22.22], [8.169, 3.132, 18.19], [8.906, 10.099, 22.199], [2.216, 3.097, 23.744], [0.408, 2.391, 15.304], [4.152, 8.621, 17.836], [1.762, 0.804, 12.746], [6.325, 4.849, 23.316], [10.274, 3.099, 23.675], [1.069, 4.847, 23.31], [1.078, 3.168, 19.104], [0.113, 9.974, 14.586], [1.601, 4.817, 17.031], [5.069, 1.356, 21.738], [5.07, 8.35, 21.736], [7.473, 6.599, 23.731], [2.215, 6.6, 23.736], [5.804, 9.986, 15.697], [7.789, 8.349, 21.912], [10.316, 1.353, 21.718], [6.316, 9.91, 19.494], [4.345, 3.08, 19.999], [10.317, 8.353, 21.72], [9.185, 3.074, 20.099], [9.637, 6.981, 16.744], [6.326, 8.347, 23.315], [0.089, 4.863, 19.63], [7.473, 3.1, 23.733], [1.068, 8.35, 23.307], [6.369, 6.84, 19.429], [3.658, 10.102, 22.219], [5.029, 10.102, 23.691], [3.234, 0.215, 14.87], [2.214, 10.1, 23.74], [3.697, 4.844, 15.772], [9.191, 6.502, 20.104], [5.126, 1.234, 19.583], [9.365, 1.408, 18.096], [10.275, 6.6, 23.674], [5.029, 6.601, 23.696], [4.343, 4.948, 17.686], [5.072, 8.27, 19.642], [9.381, 4.801, 18.067], [1.242, 6.751, 16.85], [3.222, 6.854, 16.059], [1.44, 2.84, 16.916], [8.906, 3.1, 22.2], [0.165, 1.343, 19.608], [2.541, 1.352, 21.925], [10.317, 4.848, 21.722], [8.012, 8.77, 14.18], [2.544, 8.353, 21.926], [5.067, 4.854, 21.737], [1.148, 8.661, 17.649], [10.273, 10.105, 23.673], [7.788, 1.349, 21.921], [1.164, 9.969, 19.883], [2.537, 9.935, 18.391], [1.492, 1.04, 17.88], [8.644, 8.388, 18.595], [5.052, 7.948, 16.014], [4.926, 7.744, 14.011], [1.005, 6.58, 19.054], [8.164, 3.186, 16.206], [5.345, 5.153, 14.655], [7.443, 10.191, 15.021], [3.804, 10.102, 20.1], [10.156, 1.811, 11.798], [1.878, 1.354, 10.604], [8.002, 10.327, 18.398], [7.986, 6.45, 18.142], [5.949, 2.252, 15.186], [8.448, 9.884, 16.451], [0.735, 7.121, 14.79], [9.562, 8.42, 15.268], [9.187, 10.272, 20.082], [1.461, 5.993, 13.668], [3.878, 6.626, 20.125], [4.127, 0.812, 17.874], [10.456, 1.211, 13.853], [3.285, 2.793, 16.179]]}, "structure_after_r2SCAN": {"cell_angstrom": [10.5, 10.5, 29.0], "elements": "O O O O O Si Si O O O O O O O Si O O Si O O O Si Si Si Si O O Si O O O Si O Si O O O O O O O Si O O O Si O Si O O Si Si O O Si O Si O O Si Si O O O Si O Si O O Si O Si Hf Hf Hf Hf Hf O O O O Hf O O Hf O Hf Hf Hf O O O O Hf O Hf O O O O O O O O O O O O O O O Hf Hf O Hf O Hf O O O Hf O Hf O O O O Hf O Hf O Hf Hf Hf O O O O O O O O O Hf O O Zr O O O O Al O O Zr Zr Zr O O O Zr O Al O O Zr O", "tags": "11101111001111100001111010001011000001101101100001000001001011000110000121212121212221212211122211122221221121121221221211112211111121221221221111111111111111111111111", "positions_angstrom": [[3.372, 9.041, 12.656], [2.124, 7.491, 10.306], [2.207, 4.89, 10.048], [6.349, 4.383, 5.738], [6.965, 9.118, 9.064], [4.214, 7.684, 12.63], [2.03, 6.121, 11.131], [4.983, 7.494, 11.223], [3.03, 7.819, 6.09], [0.044, 4.913, 8.468], [10.514, 0.554, 9.63], [7.783, 3.683, 13.593], [8.144, 0.399, 10.727], [6.796, 5.705, 12.11], [3.403, 0.052, 13.198], [4.617, 9.996, 6.259], [5.6, 1.878, 5.744], [1.66, 4.864, 8.525], [2.139, 3.711, 7.492], [3.13, 6.417, 12.425], [7.389, 8.274, 11.494], [6.443, 4.58, 13.258], [2.457, 8.796, 9.409], [7.954, 4.515, 6.002], [6.498, 6.946, 11.114], [3.749, 8.804, 8.439], [10.024, 2.492, 7.424], [2.183, 3.877, 5.872], [5.347, 3.558, 12.651], [4.959, 3.397, 7.818], [2.714, 4.561, 14.351], [7.818, 2.552, 14.776], [3.728, 3.622, 5.442], [8.817, 10.15, 6.138], [9.662, 0.844, 5.407], [1.021, 2.878, 5.276], [1.15, 9.013, 8.437], [4.61, 0.968, 12.537], [6.651, 6.597, 9.511], [2.187, 6.271, 7.93], [0.851, 5.742, 12.14], [4.607, 2.451, 11.78], [5.723, 0.973, 8.217], [9.393, 8.702, 10.004], [2.53, 10.041, 10.404], [6.803, 7.678, 8.289], [1.872, 5.429, 5.463], [10.202, 9.527, 8.921], [5.679, 7.827, 7.12], [3.054, 2.774, 11.535], [5.149, 3.364, 6.19], [10.038, 2.383, 5.796], [9.385, 9.998, 7.64], [8.171, 4.303, 7.618], [5.798, 0.552, 6.635], [5.378, 2.405, 10.343], [9.48, 3.697, 8.366], [8.848, 3.365, 5.256], [8.515, 1.104, 14.255], [4.233, 8.568, 6.925], [7.904, 9.304, 10.378], [9.117, 2.867, 9.741], [7.244, 10.468, 6.255], [8.555, 5.945, 5.486], [9.135, 7.288, 6.205], [3.194, 1.745, 9.066], [4.755, 2.131, 8.866], [8.223, 7.359, 7.564], [0.26, 7.228, 6.383], [1.817, 6.752, 6.418], [8.934, 8.699, 5.404], [9.393, 1.444, 10.505], [1.754, 1.134, 23.204], [5.68, 4.791, 19.35], [4.349, 2.884, 22.12], [11.022, 8.087, 19.457], [9.597, 6.384, 22.096], [7.53, 4.376, 18.619], [3.232, 4.632, 21.824], [7.23, 6.967, 16.589], [8.477, 4.635, 21.812], [4.956, 0.947, 15.841], [5.72, 2.888, 23.593], [8.162, 9.878, 23.63], [7.014, 1.132, 23.216], [7.38, 1.489, 18.428], [4.35, 6.386, 22.117], [8.783, 2.942, 18.068], [9.595, 9.884, 22.095], [2.906, 2.881, 23.641], [0.796, 2.271, 15.263], [4.754, 8.418, 17.717], [1.998, 0.733, 12.732], [7.014, 4.634, 23.213], [10.964, 2.883, 23.571], [1.758, 4.631, 23.206], [1.703, 2.956, 19.021], [0.537, 9.873, 14.607], [2.173, 4.62, 16.944], [5.759, 1.14, 21.634], [5.759, 8.134, 21.633], [8.163, 6.384, 23.627], [2.905, 6.384, 23.633], [6.206, 9.781, 15.5], [8.478, 8.133, 21.809], [11.006, 1.137, 21.615], [6.934, 9.702, 19.388], [4.982, 2.87, 19.908], [11.007, 8.138, 21.616], [9.821, 2.868, 19.986], [10.166, 6.799, 16.665], [7.016, 8.131, 23.211], [0.7, 4.658, 19.522], [8.162, 2.885, 23.629], [1.758, 8.135, 23.204], [7.0, 6.653, 19.315], [4.347, 9.887, 22.116], [5.718, 9.887, 23.588], [3.559, 0.042, 14.798], [2.904, 9.884, 23.637], [4.152, 4.62, 15.728], [9.833, 6.288, 19.986], [5.748, 1.026, 19.481], [10.004, 1.225, 17.959], [10.965, 6.385, 23.571], [5.718, 6.385, 23.593], [4.952, 4.717, 17.588], [5.69, 8.059, 19.526], [10.02, 4.576, 17.927], [1.781, 6.566, 16.776], [3.735, 6.641, 16.046], [1.9, 2.647, 16.862], [9.595, 2.884, 22.096], [0.793, 1.129, 19.511], [3.231, 1.136, 21.821], [11.006, 4.632, 21.618], [8.519, 8.619, 14.059], [3.233, 8.137, 21.823], [5.757, 4.638, 21.633], [1.706, 8.473, 17.58], [10.962, 9.89, 23.57], [8.478, 1.133, 21.818], [1.808, 9.767, 19.806], [3.144, 9.73, 18.301], [2.109, 0.831, 17.778], [9.261, 8.207, 18.508], [5.567, 7.691, 15.888], [5.171, 7.637, 13.884], [1.627, 6.375, 18.946], [8.569, 3.049, 16.083], [5.802, 5.129, 14.635], [7.859, 9.992, 14.914], [4.44, 9.886, 19.989], [10.323, 1.749, 11.789], [1.958, 1.377, 10.648], [8.608, 10.144, 18.322], [8.577, 6.258, 18.012], [6.3, 2.139, 15.119], [8.845, 9.706, 16.357], [1.237, 7.007, 14.743], [10.042, 8.262, 15.201], [9.841, 10.076, 19.974], [1.812, 5.797, 13.634], [4.525, 6.411, 20.015], [4.737, 0.623, 17.769], [10.748, 1.096, 13.863], [3.713, 2.581, 16.075]]}, "run_times": ["melt and quench of 2 cells with the learned potential PET-MAD, 64 runs (167 atoms): 2,811 to 7,148 s each on 4 vCPUs (AMD EPYC, Intel Xeon).", "r²SCAN relaxation, 128 runs (167 atoms): 130 to 963 s each on 16 vCPUs (AMD EPYC, Intel Xeon).", "HSE06 single point, 4 runs (167 atoms): 444 to 1,041 s each on 16 vCPUs (AMD EPYC, Intel Xeon)."]}